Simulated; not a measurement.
{"formula": "SiSCl", "space_group": "P-1", "property": "refractive index and optical absorption", "method": {"name": "r²SCAN+rVV10 by independent particles, moved to HSE06's gap, without excitons, local fields, phonons or spin–orbit coupling", "program": "dft", "known_error": "In our tests on 54 crystals with direct gaps over 1.2 eV, it missed the refractive index measured below the gap by 3% on average, while Abbe numbers were about a quarter too high, and absorption near the edge was often only half the measured."}, "notes": ["Local fields would lower the index and the absorption most for light polarised perpendicular to its chains.", "The onsets share the error of HSE06's gap. In our tests on 150 semiconductors to which it gave 1 to 4 eV, HSE06 missed the measured gap by 0.3 eV on average, and was up to about 1 eV too narrow in ionic ones.", "Coordinates of k are in the reciprocal axes of the conventional cell.", "The remaining notes are on the crystal's structure and ground state.", "The gap in r²SCAN+rVV10 is typically 20 to 30% too narrow, by our tests."], "structure": {"cell": {"a": 4.53, "b": 6.275, "c": 6.008, "alpha": 74.28, "beta": 82.98, "gamma": 73.12}, "sites": [["Si", "2i", 0.2337, 0.4405, 0.0913], ["S", "2i", 0.3913, 0.725, 0.11], ["Cl", "2i", 0.1658, 0.2301, 0.4075]], "relaxed_in": "r²SCAN+rVV10", "starting_structure": "a calculated one from the Alexandria database"}, "values": {"refractive_index_at_long_wavelengths": 1.93, "electronic_permittivity": 3.73, "refractive_index_at_589_nm": 1.98, "refractive_index_at_589_nm_by_polarisation": {"at 39° from c": 1.88, "at 29° from b": 1.97, "at 29° from a": 2.08}, "birefringence_at_long_wavelengths": 0.179, "birefringence_at_589_nm": 0.196, "abbe_number": 27, "onset_of_direct_absorption_at_1_per_μm_eV": 4.35, "onset_above_band_gap_eV": 0.96, "onset_of_direct_absorption_at_10_per_μm_eV": 5.21, "direct_absorption_at_589_nm_per_μm": 0, "efficiency_of_an_ideal_solar_cell_0.5_μm_thick_by_direct_absorption_percent": 0.0}, "ground_state": {"method": "r²SCAN+rVV10", "program": "dft", "energy_above_hull_meV_per_atom": 45, "magnetic_order": "none"}, "notes_on_the_results": {"notes": ["Every transition is moved up by 0.77 eV, which makes the least direct gap 4.24 eV, as in HSE06. The band gap in HSE06 is 3.39 eV, and without phonons nothing is absorbed between the two.", "The transition across r²SCAN+rVV10's least direct gap, at the zone-boundary point k = (0, 0.5, 0), is weak: its Kane energy 2|p|²/m is 0.60 eV, as a mean over polarisations. The first transition at that point whose mean Kane energy is 1 eV or more lies 1.83 eV higher.", "Some polarisation reaches 1 per μm at 4.25 eV, and at 4.84 eV all of them do, a spread of 0.58 eV. The first polarisation lies at 51° from a and the last at 50° from b, 63° apart.", "Up to 11 eV, the mean ε₂, smoothed by 0.1 eV, has peaks of 5.0 at 6.6 eV and 7.4 at 9.8 eV."]}, "run_times": {"this_property": ["HSE06 single point with band energies (6 atoms, 75 k-points, bands at 6 k-points): 10 s on 16 vCPUs (Intel Xeon).", "r²SCAN+rVV10 single point with independent-particle optics (6 atoms, 112 k-points, 46 bands, k·p interpolation between the k-points): 37 s on 4 vCPUs (Intel Xeon).", "r²SCAN+rVV10 single point with independent-particle optics (6 atoms, 112 k-points, 1 k-point for the optics, 13 empty bands): 23 s on 4 vCPUs (Intel Xeon).", "Together these used 6.7 vCPU-minutes."]}}